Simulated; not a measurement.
{"formula": "Ba2SrWO6", "space_group": "I4/m", "property": "refractive index and optical absorption", "method": {"name": "r²SCAN by independent particles, moved to HSE06's gap, without excitons, local fields, phonons or spin–orbit coupling", "program": "dft", "known_error": "In our tests on 54 crystals with direct gaps over 1.2 eV, it missed the refractive index measured below the gap by 3% on average, while Abbe numbers were about a quarter too high, and absorption near the edge was often only half the measured."}, "notes": ["If p, d or f levels of W form a band edge, spin–orbit coupling mixes them, which can brighten a weak or forbidden transition, though not one that parity forbids.", "The onsets share the error of HSE06's gap. In our tests on 35 oxides of early transition metals to which it gave over 4 eV, HSE06's gap was always wider than the measured one, mostly an edge of absorption, by 1.0 eV on average.", "Coordinates of k are in the reciprocal axes of the conventional cell.", "The remaining notes are on the crystal's structure and ground state.", "In a wide-gap oxide of Ti, V, Nb, Ta, Mo or W, the gap in r²SCAN is typically 0 to 15% below the measured edge of absorption, by our tests."], "values": {"refractive_index_at_long_wavelengths": 2.03, "electronic_permittivity": 4.11, "refractive_index_at_589_nm": 2.08, "refractive_index_at_589_nm_by_polarisation": {"across c": 2.07, "along c": 2.09}, "birefringence_at_long_wavelengths": 0.017, "birefringence_at_589_nm": 0.017, "abbe_number": 28, "onset_of_direct_absorption_at_1_per_μm_eV": 4.73, "onset_above_band_gap_eV": 0.34, "onset_of_direct_absorption_at_10_per_μm_eV": 4.97, "direct_absorption_at_589_nm_per_μm": 0, "efficiency_of_an_ideal_solar_cell_0.5_μm_thick_by_direct_absorption_percent": 0.0}, "structure": {"cell": {"a": 6.028, "c": 8.701}, "sites": [["Ba", "4d", 0, 0.5, 0.25], ["Sr", "2a", 0, 0, 0], ["W", "2b", 0, 0, 0.5], ["O", "4e", 0, 0, 0.2779], ["O", "8h", 0.227, 0.3337, 0]], "relaxed_in": "r²SCAN", "starting_structure": "a calculated one from the Open Quantum Materials Database"}, "ground_state": {"method": "r²SCAN", "program": "dft", "energy_above_hull_meV_per_atom": 0, "magnetic_order": "none"}, "notes_on_the_results": {"notes": ["Every transition is moved up by 0.99 eV, which makes the least direct gap 4.45 eV, as in HSE06. The band gap in HSE06 is 4.40 eV, and without phonons nothing is absorbed between the two.", "The transition across r²SCAN's least direct gap, at the zone-boundary point k = (0.5, 0.5, 0), is forbidden or nearly so: its Kane energy 2|p|²/m is under 0.01 eV. The first transition at that point whose mean Kane energy is 1 eV or more lies 1.72 eV higher.", "The polarisations' onsets lie close together: their spread, from where one reaches 1 per μm to where all do, is 0.07 eV.", "Up to 11 eV, the mean ε₂, smoothed by 0.1 eV, has peaks of 8.3 at 5.9 eV and 5.2 at 8.6 eV."]}, "run_times": {"this_property": ["HSE06 single point with band energies (10 atoms, 3×3×3 k-mesh, bands at 6 k-points): 9 s on 16 vCPUs (AMD EPYC).", "r²SCAN single point with independent-particle optics (10 atoms, 5×5×5 k-mesh, 94 bands, k·p interpolation between the k-points): 36 s on 4 vCPUs (AMD EPYC).", "r²SCAN single point with independent-particle optics (10 atoms, 5×5×5 k-mesh, 1 k-point for the optics, 38 empty bands): 10 s on 4 vCPUs (AMD EPYC).", "Together these used 5.5 vCPU-minutes."]}}